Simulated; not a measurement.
{"formula": "KHgF3", "space_group": "Pm-3m", "property": "lattice thermal conductivity", "of": {"temperature_K": 300}, "method": {"name": "harmonic phonons by finite displacements in r²SCAN", "program": "Our DFT code for the forces and phonopy 4.13 for the interpolation, with our own scripts for the force constants and sums", "known_error": "In our tests of r²SCAN, 11 of 136 crystals with a measured structure had an imaginary mode, and in 7 crystals whose lowest mode was at 20i to 73i cm⁻¹, VASP's lay within 9 cm⁻¹ of it."}, "notes": ["The values leave out spin–orbit coupling.", "The remaining notes are on the crystal's structure and ground state.", "A real form can lie above another if it is made at high pressure or temperature. DFT can also misrank two forms, as r²SCAN puts rutile above anatase, and hcp Co above bcc.", "With spin–orbit coupling a gap in r²SCAN is usually too narrow, so it needn't be nearer the real one than the gap without."], "caution": "Some of these results are doubtful; see the notes after them.", "structure": {"cell": {"a": 4.518}, "sites": [["K", "1a", 0, 0, 0], ["Hg", "1b", 0.5, 0.5, 0.5], ["F", "3c", 0, 0.5, 0.5]], "relaxed_in": "r²SCAN", "starting_structure": "a calculated one from the Materials Project"}, "values": {"conductivity_W_per_m_K": null}, "ground_state": {"method": "r²SCAN", "program": "our DFT code", "energy_above_hull_meV_per_atom": 57, "magnetic_order": "none"}, "notes_on_the_results": {"notes": ["No conductivity was calculated, since the Boltzmann equation needs every phonon to be real.", "There are imaginary modes at 10 of the 10 wavevectors that were calculated. The lowest calculated mode is 107i cm⁻¹ at R. It has 100% of its kinetic energy on F. F moves furthest. So the crystal would distort at 0 K, unless zero-point motion prevents it. Heat can make such a structure stable, which harmonic phonons can't show.", "The remaining notes are on the crystal's structure and ground state.", "The crystal lies 57 meV per atom above another structure of this formula, one from Alexandria in space group Pmma.", "At its size, the gap in r²SCAN is typically 20 to 40% too narrow, by our tests, and can be under half the real one."]}, "run_times": {"this_property": ["Our DFT code, r²SCAN single point, 10 runs: from 5 s (5 atoms, 256 k-points) to 27 s (10 atoms, 128 k-points) on 4 vCPUs (AMD EPYC), summing to 2.7 min.", "Our DFT code, r²SCAN single point, 15 runs (20 atoms, 64 k-points): 9 to 14 s each on 16 vCPUs (AMD EPYC), summing to 3.1 min.", "Our DFT code, r²SCAN DFPT permittivity and Born charges with their ground state (5 atoms, 5×5×5 k-mesh, further k-points of its own for the field's response): 11 s on 4 vCPUs (AMD EPYC).", "phonopy, phonon spectrum and thermal properties from given force constants (5 atoms): 2 s on 4 vCPUs (Intel Xeon).", "phonopy, phonon density of states from given force constants (5 atoms): 2 s on 4 vCPUs (Intel Xeon).", "Together these used 61 vCPU-minutes."]}}